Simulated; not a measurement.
{"formula": "Pb2Eu2O7", "space_group": "Fd-3m", "property": "relaxed structure and formation energy", "method": {"name": "r²SCAN", "program": "dft", "known_error": "On oxides and halides in our tests, it missed measured formation enthalpies by 0.07 eV per atom and volumes by 1% on average. Its competing phases and elements may have used any of our builds. Put on one zero, their energies agreed within 0.13 meV per atom in nine of ten, but about one magnetic run in fifty ended in another state."}, "notes": ["A learned potential took the relaxation's first steps, and DFT finished it. No distortion of lower symmetry was looked for, except any that an order of spins or orbitals brings, so the crystal may be unstable against one.", "The values with spin–orbit coupling rest on a further run, with no atom moved and the spins started along c. All the others leave it out. In our tests on four compounds of Pb, formation energies lay 0.12 eV per atom below measured enthalpies on average without the coupling, and 0.03 below with it.", "The hull is built from a list of measured and predicted phases of these elements, in the same method. Most of those were relaxed by a learned potential and then loosely by DFT, which in a few left the potential's cell as it was.", "Without spin–orbit coupling, which lowers free atoms of Tl, Pb, Bi and Po, the cohesive energy is too high.", "A label such as O1 counts that element's sites, in the structure's order.", "Our list of phases has no other structure of this formula, so none was compared.", "r²SCAN puts Eu's filled 4f levels too high, which narrows the gap of a compound of divalent Eu or closes it, and its volume can be 5% too small. It also binds trivalent Eu too weakly, by about 0.6 eV for each Eu atom beyond its usual error, in our test against measurement.", "Beside the open 4f shell of trivalent Ce, Eu or Yb, the gap in r²SCAN usually opens at the 4f levels, and was 4 to 8 times too narrow in our tests on five oxides.", "r²SCAN can choose the wrong magnetic order, or give one to a crystal that really has none."], "caution": "Some of these results are doubtful; see the notes after them.", "structure": {"origin_choice": 2, "cell": {"a": 10.784}, "sites": [["Pb", "16c", 0, 0, 0], ["Eu", "16d", 0.5, 0.5, 0.5], ["O", "8b", 0.375, 0.375, 0.375], ["O", "48f", 0.3446, 0.125, 0.125]], "relaxed_in": "r²SCAN", "before_relaxation": {"source": "a calculated one from the Alexandria database", "space_group": "Fd-3m", "origin_choice": 2, "cell": {"a": 10.945}, "sites": [["Pb", "16c", 0, 0, 0], ["Eu", "16d", 0.5, 0.5, 0.5], ["O", "8b", 0.375, 0.375, 0.375], ["O", "48f", 0.3445, 0.125, 0.125]]}}, "values": {"formation_energy_eV_per_atom": -2.038, "energy_above_hull_meV_per_atom": 0, "cohesive_energy_eV_per_atom": 4.75, "band_gap_eV": 0.39, "gap_is_direct": true, "least_direct_gap_eV": 0.39, "density_g_per_cm3": 8.8, "volume_Å3_per_atom": 14.25, "magnetic_order": "ferromagnetic", "kind_of_order_is_decided_in_this_method": true, "net_moment_μB_per_formula_unit": 12.0, "formation_energy_with_spin_orbit_eV_per_atom": -2.005, "band_gap_with_spin_orbit_eV": 0.35, "dimensions_of_bonding": 3, "is_polar": false, "nearest_neighbours_Å": {"Pb–O": 2.16, "Eu–O": 2.33}, "neighbours": {"Pb": "6 O at 2.16 Å [PbO₆ octahedron, angles 78 to 102°]", "Eu": "8 O (2 at 2.33 and 6 at 2.54 Å) [EuO₈ cube]", "O1": "4 Eu at 2.33 Å", "O2": "2 Pb at 2.16 Å (124° apart) and 2 Eu at 2.54 Å"}, "shortest_distances_of_other_pairs_Å": {"Pb–Pb": 3.81, "Pb–Eu": 3.81, "Eu–Eu": 3.81}, "lowest_mixture_of_other_formulas": [{"formula": "PbO2", "space_group": "P4_2/mnm", "share_of_atoms": 0.545, "formation_energy_eV_per_atom": -0.964, "structure_is_from": "the Materials Project"}, {"formula": "Eu2O3", "space_group": "Ia-3", "share_of_atoms": 0.455, "formation_energy_eV_per_atom": -3.137}], "energy_above_that_mixture_meV_per_atom": -86}, "notes_on_the_results": {"notes": ["Through its 6 O, Pb shares edges with 6 Eu, and corners with 6 Pb (Pb–O–Pb 124°). Through its 8 O, Eu shares edges with 6 Pb and 6 Eu.", "The formation energy is relative to fcc Pb, distorted bcc Eu (antiferromagnetic in r²SCAN) and O₂ molecules.", "The relaxed crystal is itself among the listed phases, one from the Materials Project, and the Materials Project or the COD lists a sample in its space group.", "Its Eu has a moment of about 6 μB, which marks it as trivalent, or nearly so. The real trivalent ion has no moment in its ground state, since its orbital moment, which is left out here, cancels its spin. r²SCAN also puts its one empty majority-spin 4f level at or just above the Fermi level, which closes any real gap or makes it far too narrow.", "The band gap is direct, at Γ. Both edges of the gap belong to the majority spin.", "Spin–orbit coupling changes the gap by at most a third, and on average narrows the direct gaps by under a third of the least one, so the bands are taken not to be inverted by it."]}, "run_times": {"relaxation_and_ground_state": ["The learned potential PET-OMat, first guess at the structure, which DFT may not use (22 atoms): 9 s on 4 vCPUs (Intel Xeon).", "r²SCAN single point, 5 runs (22 atoms, spin-polarised): from 19 s (3×3×3 k-mesh) to 52 s (4×4×4 k-mesh, light settings) on 4 vCPUs (Intel Xeon), summing to 2.7 min.", "r²SCAN single point, 5 runs (spin-polarised): from 11 s (22 atoms, 4×4×4 k-mesh, light settings) to 38 s (44 atoms, 64 k-points) on 16 vCPUs (Intel Xeon), summing to 1.9 min.", "r²SCAN relaxation (22 atoms, 4×4×4 k-mesh, spin-polarised, 5 steps): 18 s on 16 vCPUs (Intel Xeon).", "r²SCAN single point with band energies (22 atoms, 128 k-points, bands at 32 k-points, spin-polarised): 19 s on 16 vCPUs (Intel Xeon).", "r²SCAN single point with band energies, 2 runs (22 atoms, spin-polarised): 23 s (128 k-points, bands at 2 k-points) and 55 s (4×4×4 k-mesh, bands at 6 k-points) on 4 vCPUs (Intel Xeon).", "r²SCAN+SOC single point with band energies, 2 runs (22 atoms, 4×4×4 k-mesh): 33 s (with a search for the band edges over many further k-points) and 35 s (bands at 6 k-points) on 16 vCPUs (Intel Xeon).", "Together these used 76 vCPU-minutes."]}}